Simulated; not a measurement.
{"formula": "Ho2Ni3B6", "space_group": "Cmmm", "property": "electric field gradients and quadrupole couplings", "method": {"name": "r²SCAN", "program": "our DFT code", "known_error": "In our tests on 74 crystals, none a known magnet or with a U, 83 quadrupole couplings lay typically 10% from the measured ones, but small ones can be far off, and in four salts with nearly degenerate d orbitals Fe's Mössbauer splittings were mostly 1.6 to 3 times too large."}, "notes": ["The gradients are for atoms at rest. Vzz is the tensor's principal value of largest size. A coupling is the size of eQVzz/h, for the isotope's tabulated quadrupole moment Q (Stone, IAEA, INDC(NDS)-0833, 2021). A site's number counts its element's sites in the structure's order.", "The gradients are those of the magnetic state, whose order, uneven filling of the orbitals or slight distortion can give a site a gradient or an asymmetry that the structure's symmetry forbids. Where it makes a site's atoms differ, the largest is given. An NQR line leaves out the hyperfine field of that order, which would split it.", "In our tests on five metals of lanthanides with 4f in the core, each relaxed in both codes, our DFT code's and VASP's gradients at atoms other than the lanthanide and Pt differed by up to a quarter, and small ones and their asymmetries by more.", "Any hyperfine field from the 4f moments of Ho is left out.", "The remaining notes are on the crystal's structure and ground state.", "Ho is calculated as trivalent, with its 4f electrons held in the core, so their moment and levels are left out. Its PAW file is pslibrary's, regenerated with an added f projector that was set by agreement with VASP."], "caution": "Some of these results are doubtful; see the notes after them.", "structure": {"cell": {"a": 7.673, "b": 8.605, "c": 3.444}, "sites": [["Ho", "4i", 0, 0.2248, 0], ["Ni", "2c", 0.5, 0, 0.5], ["Ni", "4g", 0.2735, 0, 0], ["B", "4h", 0.113, 0, 0.5], ["B", "8q", 0.2341, 0.3507, 0.5]], "relaxed_in": "r²SCAN", "starting_structure": "a calculated one from the Materials Project"}, "values": {"sites": {"Ho": {"Vzz_1e21_V_per_m2": null}, "Ni1": {"Vzz_1e21_V_per_m2": 0.47, "asymmetry": 0.99, "isotope": "61Ni", "quadrupole_coupling_size_MHz": 1.83, "highest_NQR_line_MHz": 1.06}, "Ni2": {"Vzz_1e21_V_per_m2": 1.94, "asymmetry": 0.99, "isotope": "61Ni", "quadrupole_coupling_size_MHz": 7.61, "highest_NQR_line_MHz": 4.38}, "B1": {"Vzz_1e21_V_per_m2": 0.79, "asymmetry": 0.6, "Vzz_axis": "along c", "isotope": "11B", "quadrupole_coupling_size_MHz": 0.772, "highest_NQR_line_MHz": 0.408}, "B2": {"Vzz_1e21_V_per_m2": -0.82, "asymmetry": 0.24, "Vzz_axis": "at 18° to its shortest bond (to B)", "isotope": "11B", "quadrupole_coupling_size_MHz": 0.801, "highest_NQR_line_MHz": 0.404}}}, "ground_state": {"method": "r²SCAN", "program": "our DFT code", "energy_above_hull_meV_per_atom": 0, "magnetic_order_without_4f_moments": "ferromagnetic"}, "notes_on_the_results": {"notes": ["In 10²¹ V/m², Vzz comes out as +6.91 (asymmetry 0.86) at Ho. That isn't given as a value, since the 4f electrons are frozen as a round shell, which leaves out their own gradient.", "By Löwdin's projections, B1's p orbital along the axis of Vzz holds 0.89 electrons, and the two across it 0.89 each on average; B2's p orbital along the axis of Vzz holds 0.89 electrons, and the two across it 0.90 each on average. These counts move charge from anions to cations, so they compare only between sites with like neighbours, and to about 0.03 electron. In our tests an imbalance of under 0.2 electron followed the gradient poorly.", "The gradient at Ni1 and Ni2 is less sure than the known error says. In our repeats of gradients over 0.3 × 10²¹ V/m² that passed our other checks, our DFT code's and VASP's sizes differed by over a quarter at 17 of 48 sites of Ni and 12 of 44 of Ir, against 4% of all others.", "At Ni1 and Ni2, a coarser mesh of k-points may change the gradient by up to a quarter, or by 0.04 × 10²¹ V/m² where it is small.", "Where the asymmetry is near 1, Vzz's sign and axis say little.", "The remaining notes are on the crystal's structure and ground state.", "DFT often gives a metal weak moments, outside its 4f shells, that the real one lacks, so this one's may not be real."]}, "run_times": {"this_property": ["Our DFT code, r²SCAN single point with electric field gradients, 2 runs (11 atoms, spin-polarised): 31 s (784 k-points) and 69 s (1,620 k-points) on 16 vCPUs (AMD EPYC).", "Our DFT code, r²SCAN single point (11 atoms, 768 k-points, spin-polarised): 42 s on 16 vCPUs (AMD EPYC).", "Together these used 38 vCPU-minutes."]}}